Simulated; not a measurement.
{"defect": "a dangling bond on Si, backed by two O and one Si", "passivant": "F", "place": "1.4 Å into the amorphous SiO₂ from interface 1, Si(110) under SiO₂", "stack": "SiO₂ on Si(110)", "series": ["one dangling bond's passivants (at H123, a dangling bond on Si, backed by two O and one Si) in a stack of SiO₂ on Si(110), by the passivant", "F on the dangling bonds in a stack of SiO₂ on Si(110)", "F, at the dangling bond that H123 leaves in a stack of SiO₂ on Si(110), and in stacks of the same bonding, by the channel's share of Ge"], "model": "The clean cell has 231 atoms and is 10.9 × 11.5 Å in the plane. It repeats 19 Å of Si and 12 Å of amorphous SiO₂, with no vacuum. In the plane the Si has r²SCAN's lattice constant (a = 5.444 Å). The film is one small, fully bonded network of about 2.3 g/cm³, which stands in for the glass. The channel's atoms with one, two and three bonds to O number 10, 1 and 0 at interface 1, and 10, 0 and 0 at interface 2. The cell is one of 48 networks that were annealed by switching bonds under a model of springs, with six H atoms on chosen sorts of site. The learned potential PET-MAD relaxed the lowest, and r²SCAN chose among eight for a low energy, a clean gap, a small field in the channel and a usual density. The cell was aged until 47 anneals and pushes with PET-MAD proposed nothing that r²SCAN put 0.01 eV lower. r²SCAN then relaxed its atoms and its period. A real interface has many local structures, and this is only one.", "method": "Plane-wave PAW DFT in our DFT code, with waves that fade out about a cutoff of 510 eV and end at 561, the one k-point (¼, ¼, ¼) and 0.01 eV of Gaussian smearing. The meta-GGA r²SCAN and the screened hybrid HSE06 each relaxed all the atoms, at a fixed lattice. The learned potential PET-MAD, which knows no charge, relaxed 12 starts of the bare defect and 40 with the passivant, and proposed their forms. Rough neutral single points, and then the relaxed states' orbitals, suggested which charges could be stable with the Fermi level between about -1.6 and 2.7 eV on HSE06's scale below. No charge past ±4 was tried, nor past ±2 in a cell that differs from the clean one only by an O atom or an added H. r²SCAN relaxed the likeliest forms, and any that were built by rule, with the charge +1, 0 or −1 when bare and 0 with the passivant. In each charge that the passivated one held, it also relaxed any new form among the lowest two that another learned potential found from those forms and 32 or more distortions. For the passivated defect that search had two rounds, whose starts and forms are counted together, repeats included. The second had more and other distortions, and handed up to twice as many forms to r²SCAN. HSE06 relaxed the lowest of them, and further starts. Each charge's lowest state was then solved again with a free spin and a search for lower electronic states. A charge counts only if it stays at the defect, and its periodic images are removed by this study's own solution of Komsa and Pasquarello's model for layered dielectrics. The single points are only of the charges that HSE06 holds. So small a cell can't show a shallow level. A layer's band edges are calculated apart, in the same functional on a k-mesh, and lined up by the potential at its inner atoms. They are the bulk material's, and lack a thin layer's confinement, though a monolayer's are those of the lone sheet. A crystal's have r²SCAN's shift from spin–orbit coupling, which nothing else has, and a glass's lie in the tails of its bands. No energy has vibrations or temperature.", "known_errors": "Against 10 measured activation energies of H₂'s reaction with dangling bonds and of the H's loss, with zero-point terms, HSE06 was 0.35 eV off on average (16% of their size). That missed our marks, but beat predicting no change between like cases. The others' mean misses were: HISS 0.36 eV (17%), r²SCAN 0.39 eV (18%). At the Si and Ge of a channel, its barriers counted from H₂ in the gas were on average 0.33 eV too low (21%), and its energies to free an H atom 0.48 eV too high (18%). Some of the measured barriers count from H₂ dissolved in the oxide, which could move that first error by 0.1 eV (6%) either way. Those are all in Si, SiGe, SiC or SiO₂, and no other material's, passivant's or step's energy was checked. r²SCAN's anharmonic X–H stretches were on average 2.6% from 12 measured ones, some of them on free surfaces. That failed our check, as it did no better between like cases than predicting no change. Against 10 measured levels of dangling bonds at Si and SiC under SiO₂, HSE06 was 0.58 eV off on average (28% of the gap). That failed our check, as it did no better between like cases than predicting no change. On Si its +1/0 levels were on average 0.31 eV too low (28%), and its 0/−1 levels 0.13 eV too high (12%). On SiC those of a C adatom over a second-layer C, which may not be the measured centre, were 2.01 eV too high (62%). Against 46 measured levels of main-group defects in bulk crystals, placed in the middle of such stacks' channels, HSE06 gave a value for 43, and was 0.13 eV off on average (7% of the gap). That missed our marks, but beat predicting no change between like cases. Against 24 measured levels of transition metals placed likewise, HSE06 was 0.18 eV off on average (13% of the gap). That passed our check. Against 9 measured levels in insulators, which are less surely assigned, HSE06 gave a value for 7, and was 0.54 eV off on average (8% of the insulator's calculated gap), mostly too low. That missed our marks, but beat predicting no change between like cases. Against 36 measured valence offsets at insulators, HSE06 was 0.73 eV off on average (36% of their size), mostly too low. That missed our marks, but beat predicting no change between like cases. HSE06's isotropic hyperfine couplings were a median of 22% from 9 measured ones. That missed our marks, but beat predicting no change between like cases. This stack's HSE06 barrier for holes from Si into amorphous SiO₂, as a mean over its interfaces, is 0.91 eV (20%) under the median of 4 laboratories' measurements. This stack's HSE06 barrier for electrons from the valence edge of Si into amorphous SiO₂, as a mean over its interfaces, is 0.33 eV (8%) under the median of 2 laboratories' measurements. A 4×4 k-mesh moved r²SCAN's formation energies of seven defects by up to 0.03 eV (about 1%) in a stack on Si that is 12 Å wide, and a Si vacancy's by 0.18 eV (about 5%) in one of 11 Å. The search for forms had one round unless the method says two, and it can miss a lower one, above all in a glass. After one round, a harder search put some charge over 0.1 eV lower in r²SCAN in 18 of 70 random defects, by 0.55 eV on average (19% of those formation energies) and up to 1.3. After two, a third round did so in 8 of 50 others, by 0.47 eV on average (23% of those formation energies) and up to 1.0. A state with fewer than two unpaired electrons had our DFT code's light search for lower electronic states, and its standard one lowered none of 180 such states. In 139 defects, VASP's r²SCAN levels on the same structures differed by 0.02 eV on average (0.8% of the first layer's HSE06 gap). In 73 cases drawn at random, a wider search from another seed found a passivated form over 0.1 eV lower in r²SCAN for 21, by up to 3.44 eV (74% of its binding energy). In 69 cases, VASP's r²SCAN binding energy on the same structures differed by 0.03 eV on average (0.5%).", "notes": ["The stack was built round an H atom at this site, so a larger passivant may have less room than one that was there as the insulator grew.", "In each charge the search preferred forms in which the passivant stays as a cap on that atom. One with other bonds can be lower.", "The lone interstitial: In HSE06's charge +1 it brings the new bonds Si64–F232 and Si80–F232. In HSE06's charge −1 it brings the new bond Si80–F232.", "Bare: The defect may have further levels in its own layer's wider gap, since a charge whose orbital lies in the bands of Si can't be kept on it here.", "Bare: At a level outside the gap of Si, one of the two charges would in time give its carrier to those bands. It stays at the defect here, since this thin cell's gap is wider or its own atoms hold it.", "With the passivant: No other charge was run, as no form had an orbital at the defect that could take one in that range. This cell can't show a shallow level.", "With the passivant: The defect may have further levels in its own layer's wider gap, since a charge whose orbital lies in the bands of Si can't be kept on it here."], "conventions": "Edges, levels and orbitals count from each functional's own valence edge of Si, where that layer comes nearest to the bare defect, though a lone interstitial inside that layer counts from the edge at its own place. A built-in field makes that edge vary with depth, which moves any energy that changes the charge. A binding energy is what it takes to remove the passivant, and a reaction energy is negative where passivation gives energy off. An energy at an edge or at mid-gap has the Fermi level there in Si, and each defect in its lowest held charge. Atoms keep their numbers in the clean stack, added ones follow those, and z runs across the layers. Each near atom is at its periodic image nearest the defect, so a bond may cross the cell's edge. An IAO charge is an atom's charge in our DFT code's intrinsic atomic orbitals.", "band_edges_eV": {"HSE06": {"Si": {"valence": 0.0, "conduction": 1.13}, "amorphous SiO₂": {"valence": -3.53, "conduction": 3.94}}, "HISS": {"Si": {"valence": 0.0, "conduction": 1.41}, "amorphous SiO₂": {"valence": -4.02, "conduction": 4.53}}, "TASK": {"Si": {"valence": 0.0, "conduction": 1.0}, "amorphous SiO₂": {"valence": -3.3, "conduction": 5.2}}, "r²SCAN": {"Si": {"valence": 0.0, "conduction": 0.76}, "amorphous SiO₂": {"valence": -2.95, "conduction": 3.41}}, "G₀W₀ from HSE06, in the bulk crystal, on HSE06's scale, with no like correction to the defect's levels": {"known_error": "G₀W₀'s edges aren't shown to be better than the hybrids'. It has no vertex terms or vibrations, its gap of Si is 1.41 eV, or 26% over the 1.12 measured at room temperature, and a start from r²SCAN made seven crystals' gaps 6 to 15% narrower.", "Si": {"valence": -0.55, "conduction": 0.86}}}, "binding_energy_eV": {"against a free F atom": {"with both in charge 0": {"HSE06": 6.53, "HISS": 6.69, "r²SCAN": 6.7}, "at the valence edge": {"HSE06": 5.91, "HISS": 5.92, "r²SCAN": 6.41}, "at mid-gap": {"HSE06": 6.48, "HISS": 6.62, "r²SCAN": 6.7}, "at the conduction edge": {"HSE06": 6.53, "HISS": 6.69, "r²SCAN": 6.7}}, "against interstitial F, as found at one place 7.8 Å into the Si": {"at the valence edge, where HSE06 gives that the charge +1": {"HSE06": 2.82, "r²SCAN": 3.34}, "at mid-gap, where HSE06 gives that the charge +1": {"HSE06": 3.95, "r²SCAN": 4.01}, "at the conduction edge, where HSE06 gives that the charge −1": {"HSE06": 3.95, "r²SCAN": 4.01}}}, "reaction_energy_at_mid-gap_eV": {"exchanging atoms with F₂ molecules": {"HSE06": -5.7, "HISS": -5.97, "r²SCAN": -5.84}, "from HF, giving off 1/2 H₂": {"HSE06": -2.8, "HISS": -2.93, "r²SCAN": -3.03}}, "effect on the gap of Si": {"bare, it has a deep level in the gap; with the passivant, it is neutral across the gap": ["HSE06", "HISS", "r²SCAN"]}, "lowest_held_charges_as_the_Fermi_level_rises_through_that_gap": {"bare": {"HSE06": ["+1", "0"], "HISS": ["+1", "0"], "TASK": ["+1", "0"], "r²SCAN": ["+1", "0"]}, "passivated": {"HSE06": ["0"], "HISS": ["0"], "r²SCAN": ["0"]}}, "charge_transition_levels_eV": {"bare": {"+1/0": {"HSE06": 0.62, "HISS": 0.77, "TASK": 0.24, "r²SCAN": 0.29}, "0/−1": {"HSE06": 1.54, "HISS": 1.91, "TASK": 1.44, "r²SCAN": 1.25}}, "passivated": "No deep level was found."}, "agreement_of_the_functionals": {"spread_of_the_binding_energy_at_mid-gap": "0.22 eV, or 3% of HSE06's binding energy", "all_give_the_reaction_with_the_elements_one_sign": true, "all_give_one_effect_on_the_gap": true}, "bare_at_mid-gap_in_HSE06": [{"charge": "+1", "net_spin_moment_mu_B": 0, "atoms": [{"atom": "Si122", "bonds_angstrom": {"O228": 1.576, "O189": 1.584, "Si113": 2.294}, "bond_angles_degrees": [116.7, 119.7, 123.3], "iao_charge": 1.4, "iao_charge_in_the_clean_stack": 1.2}], "largest_move_of_a_host_atom_angstrom": {"within 5 Å": 0.57, "beyond": 0.2}, "localised_orbitals": [{"eV": 1.14, "spin": "both", "filling": 0.0, "share_on_the_near_atoms": 0.68, "largest_shares": {"Si122": 0.33, "Si113": 0.08, "Si105": 0.06}}], "included_correction_for_periodic_images_eV": 0.07}], "passivated_in_HSE06": [{"charge": "0", "net_spin_moment_mu_B": 0, "atoms": [{"atom": "F232", "bonds_angstrom": {"Si122": 1.588}, "iao_charge": -0.54}, {"atom": "Si122", "bonds_angstrom": {"F232": 1.588, "O228": 1.605, "O189": 1.615, "Si113": 2.321}, "bond_angles_degrees": [102.3, 105.3, 106.3, 112.7, 113.2, 115.6], "iao_charge": 1.56, "iao_charge_in_the_clean_stack": 1.2}], "new_bonds_angstrom": {"Si122–F232": 1.59}, "largest_move_of_a_host_atom_angstrom": {"within 5 Å": 0.08, "beyond": 0.03}, "included_correction_for_periodic_images_eV": 0.0, "near_atoms_angstrom": {"F232": [-0.71, 0.03, 0.36], "Si122": [0.71, -0.03, -0.36], "O228": [1.49, 1.29, 0.12], "O189": [1.41, -1.39, 0.16], "Si113": [0.14, 0.0, -2.6], "O202": [-1.34, -1.84, 2.25], "O193": [-2.0, 2.17, -1.27], "O205": [-1.93, -2.47, -1.48], "Si154": [2.15, 2.71, -0.25], "Si118": [-1.11, 2.02, -2.64], "Si157": [2.27, -2.65, -0.38], "Si117": [-1.02, -2.04, -2.79], "O163": [-2.1, 0.89, 2.88], "Si130": [-2.41, -0.71, 2.7], "O175": [-3.53, -0.77, 1.51], "O226": [3.48, -2.05, -1.27], "O207": [-3.85, 1.73, 0.5], "O227": [3.52, 2.37, -1.05], "Si142": [-4.4, 0.21, 0.54]}}], "run_times": ["r²SCAN relaxation in our DFT code, 32 runs (230 to 232 atoms): 48 to 547 s each on 16 vCPUs (AMD EPYC, AMD EPYC 9755, Intel Xeon, Intel Xeon 6975P-C).", "search of the defect's forms with the learned potential PET-MAD, 5 runs (230 to 232 atoms): 171 to 400 s each on 16 vCPUs (AMD EPYC).", "r²SCAN single point with a search for lower states in our DFT code, 7 runs (230 to 232 atoms): 84 to 203 s each on 16 vCPUs (AMD EPYC, Intel Xeon).", "r²SCAN rough single points on the proposed forms in our DFT code, 7 runs (230 to 232 atoms): 44 to 203 s each on 16 vCPUs (AMD EPYC, Intel Xeon, Intel Xeon 6975P-C).", "HSE06 relaxation in our DFT code, 9 runs (230 to 232 atoms): 178 to 1,931 s each on 16 vCPUs (AMD EPYC, Intel Xeon).", "HSE06 single point with a search for lower states in our DFT code (231 atoms): 36 s on one H100.", "HSE06 relaxation in our DFT code (230 atoms): 28 s on one H200.", "HSE06 single point with a search for lower states in our DFT code, 3 runs (230 atoms): 28 to 47 s each on one H200.", "HISS single point with a search for lower states in our DFT code, 3 runs (230 atoms): 53 to 62 s each on one H200.", "HISS single point with a search for lower states in our DFT code (231 atoms): 59 s on one H100.", "TASK single point with a search for lower states in our DFT code, 4 runs (230 to 231 atoms): 85 to 161 s each on 16 vCPUs (AMD EPYC).", "relaxations with a learned potential, and not DFT, 6 runs (231 to 232 atoms): 3 to 9 s each on one shared H100.", "HSE06 single point with a search for lower states in our DFT code, 4 runs (231 to 232 atoms): 787 to 1,028 s each on 32 vCPUs (AMD EPYC 9755, Intel Xeon).", "HISS single point with a search for lower states in our DFT code (231 atoms): 1,055 s on 32 vCPUs (AMD EPYC 9755)."]}